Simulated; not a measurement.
{"formula": "BaCa(SO4)2", "space_group": "P-3m1", "property": "dielectric response", "method": {"name": "r²SCAN perturbation theory, at 0 K", "program": "dft", "known_error": "In our tests against measurements, in r²SCAN, electronic permittivities of main-group and closed-shell compounds were typically 4% too high (65 crystals)."}, "notes": ["The indices and the reflectance, at normal incidence, hold well below the gap and above the vibrations, and the polarisability is by Clausius and Mossotti's relation. A single permittivity is a mean over directions, and the single index and the reflectance follow from the mean electronic permittivity. The principal indices are listed lowest first, and the birefringence is their spread.", "Tensors have x along a and y in the plane of a and b, and a Born tensor is that of the atom at its site's listed position, with a row for each direction of the field. An element's sites are numbered in the structure's order.", "The listed frequencies are harmonic, at Γ and transverse, with each degenerate set given once, and a negative one is imaginary. Stability away from Γ wasn't calculated.", "The remaining notes are on the crystal's structure and ground state.", "The gap in r²SCAN is typically 20 to 30% too narrow, by our tests."], "caution": "Some of these results are doubtful; see the notes after them.", "values": {"static_permittivity": null, "electronic_permittivity": 2.41, "ionic_permittivity": null, "refractive_index": 1.55, "principal_refractive_indices": [1.543, 1.557, 1.557], "birefringence": 0.014, "reflectance_below_the_gap": 0.047, "electronic_polarisability_Å3_per_formula_unit": 14.6, "static_permittivity_tensor": null, "electronic_permittivity_tensor": [[2.42, 0, 0], [0, 2.42, 0], [0, 0, 2.38]], "born_charges_e": [{"site": "Ba", "mean": 2.61, "tensor": [[2.67, 0, 0], [0, 2.67, 0], [0, 0, 2.48]]}, {"site": "Ca", "mean": 2.71, "tensor": [[2.49, 0, 0], [0, 2.49, 0], [0, 0, 3.14]]}, {"site": "S", "mean": 3.57, "tensor": [[3.83, 0, 0], [0, 3.83, 0], [0, 0, 3.06]]}, {"site": "O1", "mean": -1.41, "tensor": [[-1.2, 0, 0], [0, -1.2, 0], [0, 0, -1.83]]}, {"site": "O2", "mean": -1.61, "tensor": [[-2.16, 0.74, 0.46], [0.74, -1.31, -0.27], [0.38, -0.22, -1.35]]}], "infrared_active_frequencies_cm-1": [58, 121, 150, 219, 307, 434, 603, 618, 1024, 1108, 1129], "permittivity_that_each_adds": null, "other_optical_frequencies_cm-1": [-42, 3, 105, 170, 182, 443, 618, 624, 1023, 1109, 1189], "highest_polar_longitudinal_frequency_cm-1": 1213}, "structure": {"cell": {"a": 5.333, "c": 7.754}, "sites": [["Ba", "1a", 0, 0, 0], ["Ca", "1b", 0, 0, 0.5], ["S", "2d", "1/3", "2/3", 0.2331], ["O", "2d", "1/3", "2/3", 0.0427], ["O", "6i", 0.1823, 0.8177, 0.2961]], "relaxed_in": "r²SCAN", "starting_structure": "a calculated one from the Alexandria database"}, "ground_state": {"method": "r²SCAN", "program": "dft", "energy_above_hull_meV_per_atom": 37, "magnetic_order": "none"}, "notes_on_the_results": {"notes": ["The static permittivity is too unsure to count as a result. A vibration at Γ is imaginary, at 42i cm⁻¹, so in r²SCAN the crystal would distort, unless zero-point motion or heat holds it. The ions' response holds only at a minimum. Moving the atoms along the vibration at 42i cm⁻¹ would lower the space group to P-3. As calculated, the static permittivity would be 8.72 in the plane of a and b and 5.22 along c, with a mean of 7.55.", "The lowest optical vibration's kinetic energy is 100% O, and the highest one's 55% O and 45% S.", "By site, the lowest vibration's kinetic energy is 100% O2.", "The structure's symmetry forbids piezoelectricity."]}, "run_times": {"this_property": ["r²SCAN DFPT Γ-point phonons, permittivity and Born charges with their ground state (12 atoms, 75 k-points, further k-points of its own for the field's response): 28 s on 16 vCPUs (Intel Xeon)."]}}